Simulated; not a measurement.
{"material": "amorphous Zr₀.₈Al₀.₂O₁.₉ on 4H-SiC", "family": "amorphous insulators on GaN and silicon carbide", "design": {"channel": "4H-SiC", "host": "Zr", "guest": "Al", "share": 0.2, "nitrogen": 0}, "what": "one periodic stack of amorphous Zr₀.₈Al₀.₂O₁.₉ and 4H-SiC(0001), with two interfaces", "formula": "Al6Zr24C120H24O69Si120", "method": "Quenched from the melt with the learned potential PET-MAD, and partly relaxed in r²SCAN with the channel's inner planes held. The barriers use this stack's line-up, HSE06 edges for the channel, and dielectric-dependent PBE0 edges for the vibrating glass. The channel is two mirrored halves, whose backs are capped with hydrogen and face each other across a gap.", "check_against_measurements": {"summary": "Barriers for holes were compared with 18 photoemission values from three groups, mostly of simple oxides on GaN. A change of insulator within one group's values was 0.63 eV off, against 1.03 eV for predicting no change, but among the metal oxides alone it was hardly better than predicting no change. Barriers for electrons failed the same check (1.6 eV off, no better than no change), and oxynitrides, the interface's own dipole and the other properties are unchecked.", "properties": {"barrier for holes": {"bar": "missed, with an error in a change of 0.63 eV, where 0.5 was allowed and predicting no change gives 1.03", "least_change_taken_as_resolved": "0.65 eV"}}, "failed": {"barrier for electrons": "an error in a change of 1.63 eV, against a bar of 0.50 and 1.60 for predicting no change"}}, "known_limit": "Against 12 measured cases on GaN and SiC, ten of this method's conduction edges were within about 0.8 eV, as often high as low. MgO's was about 3 eV too low, and that of an oxide of Al and Ti 1.5 eV too high. So a change in the barrier for electrons between insulators was no better than predicting none.", "caveats": ["By our own rule, a cell is partly crystallised if its cations' strongest Bragg peak is over half a perfect crystal's. Glassy ones have 0.15 to 0.4 of it, and some lie between.", "The hybrid's gaps of these glasses can miss those of real films by about 2 eV either way. Silica's is 9.9 eV against a measured 8.9 (Afanas'ev and Stesmans, 2000), and MgO's barriers on GaN are 2.3 eV for holes and 0.1 for electrons, against a measured 1.2 and 2.8 (Supardan and colleagues, 2019)."], "quench_ps": 13.8, "partly_crystallised": false, "strongest_bragg_peak_of_the_cations": 0.318, "barriers_ev": {"electrons": 0.567, "holes": 2.094}, "r2scan_gap_at_one_k_point_ev": 2.794, "largest_force_left_ev_angstrom": 0.068, "structure_from_learned_potential": {"lattice_angstrom": [[9.228, 5.328, 0.0], [-9.228, 5.328, 0.0], [0.0, 0.0, 41.994]], "sites_fractional": [["Si", 0.9999, 0.507, 0.6548], ["Si", 0.1642, 0.8367, 0.6534], ["Si", 0.0001, 0.0063, 0.6523], ["Si", 0.1676, 0.338, 0.6522], ["Si", 0.3306, 0.6679, 0.6506], ["Si", 0.3321, 0.1711, 0.6528], ["Si", 0.5008, 0.5066, 0.6521], ["Si", 0.6657, 0.8396, 0.6522], ["Si", 0.4996, 0.0063, 0.6526], ["Si", 0.6676, 0.338, 0.6539], ["Si", 0.8307, 0.6695, 0.655], ["Si", 0.8294, 0.1713, 0.6531], ["C", 0.1644, 0.6704, 0.6377], ["C", 0.3318, 0.0035, 0.6385], ["C", 0.1669, 0.1706, 0.6372], ["C", 0.3338, 0.5031, 0.6366], ["C", 0.4989, 0.8385, 0.6374], ["C", 0.5006, 0.3377, 0.6385], ["C", 0.6674, 0.6725, 0.6382], ["C", 0.8325, 0.0057, 0.6376], ["C", 0.665, 0.1711, 0.6376], ["C", 0.8329, 0.5043, 0.6389], ["C", 0.9975, 0.8361, 0.6388], ["C", 0.9984, 0.338, 0.6393], ["Si", 0.1656, 0.6671, 0.5928], ["Si", 0.3329, 0.0004, 0.593], ["Si", 0.1668, 0.1672, 0.5926], ["Si", 0.3335, 0.5002, 0.5922], ["Si", 0.5, 0.8345, 0.5925], ["Si", 0.5002, 0.334, 0.5931], ["Si", 0.6671, 0.6677, 0.593], ["Si", 0.8332, 0.0011, 0.5927], ["Si", 0.6664, 0.1674, 0.5927], ["Si", 0.8333, 0.5008, 0.5935], ["Si", 0.9992, 0.8333, 0.5933], ["Si", 0.9994, 0.3342, 0.5934], ["C", 0.1667, 0.5, 0.5778], ["C", 0.3333, 0.8333, 0.5778], ["C", 0.1667, 1.0, 0.5778], ["C", 0.3333, 0.3333, 0.5778], ["C", 0.5, 0.6667, 0.5778], ["C", 0.5, 0.1667, 0.5778], ["C", 0.6667, 0.5, 0.5778], ["C", 0.8333, 0.8333, 0.5778], ["C", 0.6667, 1.0, 0.5778], ["C", 0.8333, 0.3333, 0.5778], ["C", 0.0, 0.6667, 0.5778], ["C", 0.0, 0.1667, 0.5778], ["Si", 0.1667, 0.5, 0.5327], ["Si", 0.3333, 0.8333, 0.5327], ["Si", 0.1667, 1.0, 0.5327], ["Si", 0.3333, 0.3333, 0.5327], ["Si", 0.5, 0.6667, 0.5327], ["Si", 0.5, 0.1667, 0.5327], ["Si", 0.6667, 0.5, 0.5327], ["Si", 0.8333, 0.8333, 0.5327], ["Si", 0.6667, 1.0, 0.5327], ["Si", 0.8333, 0.3333, 0.5327], ["Si", 0.0, 0.6667, 0.5327], ["Si", 0.0, 0.1667, 0.5327], ["C", 0.1667, 0.6667, 0.5176], ["C", 0.3333, 0.0, 0.5176], ["C", 0.1667, 0.1667, 0.5176], ["C", 0.3333, 0.5, 0.5176], ["C", 0.5, 0.8333, 0.5176], ["C", 0.5, 0.3333, 0.5176], ["C", 0.6667, 0.6667, 0.5176], ["C", 0.8333, 0.0, 0.5176], ["C", 0.6667, 0.1667, 0.5176], ["C", 0.8333, 0.5, 0.5176], ["C", 0.0, 0.8333, 0.5176], ["C", 0.0, 0.3333, 0.5176], ["Si", 0.1667, 0.6667, 0.4727], ["Si", 0.3333, 0.0, 0.4727], ["Si", 0.1667, 0.1667, 0.4727], ["Si", 0.3333, 0.5, 0.4727], ["Si", 0.5, 0.8333, 0.4727], ["Si", 0.5, 0.3333, 0.4727], ["Si", 0.6667, 0.6667, 0.4727], ["Si", 0.8333, 0.0, 0.4727], ["Si", 0.6667, 0.1667, 0.4727], ["Si", 0.8333, 0.5, 0.4727], ["Si", 0.0, 0.8333, 0.4727], ["Si", 0.0, 0.3333, 0.4727], ["C", 1.0, 0.5, 0.4578], ["C", 0.1667, 0.8333, 0.4578], ["C", 0.0, 0.0, 0.4578], ["C", 0.1667, 0.3333, 0.4578], ["C", 0.3333, 0.6667, 0.4578], ["C", 0.3333, 0.1667, 0.4578], ["C", 0.5, 0.5, 0.4578], ["C", 0.6667, 0.8333, 0.4578], ["C", 0.5, 1.0, 0.4578], ["C", 0.6667, 0.3333, 0.4578], ["C", 0.8333, 0.6667, 0.4578], ["C", 0.8333, 0.1667, 0.4578], ["Si", 1.0, 0.5, 0.4127], ["Si", 0.1667, 0.8333, 0.4127], ["Si", 0.0, 0.0, 0.4127], ["Si", 0.1667, 0.3333, 0.4127], ["Si", 0.3333, 0.6667, 0.4127], ["Si", 0.3333, 0.1667, 0.4127], ["Si", 0.5, 0.5, 0.4127], ["Si", 0.6667, 0.8333, 0.4127], ["Si", 0.5, 1.0, 0.4127], ["Si", 0.6667, 0.3333, 0.4127], ["Si", 0.8333, 0.6667, 0.4127], ["Si", 0.8333, 0.1667, 0.4127], ["C", 0.1667, 0.6667, 0.3977], ["C", 0.3333, 0.0, 0.3977], ["C", 0.1667, 0.1667, 0.3977], ["C", 0.3333, 0.5, 0.3977], ["C", 0.5, 0.8333, 0.3977], ["C", 0.5, 0.3333, 0.3977], ["C", 0.6667, 0.6667, 0.3977], ["C", 0.8333, 0.0, 0.3977], ["C", 0.6667, 0.1667, 0.3977], ["C", 0.8333, 0.5, 0.3977], ["C", 0.0, 0.8333, 0.3977], ["C", 0.0, 0.3333, 0.3977], ["H", 0.1667, 0.6667, 0.3722], ["H", 0.3333, 0.0, 0.3722], ["H", 0.1667, 0.1667, 0.3722], ["H", 0.3333, 0.5, 0.3722], ["H", 0.5, 0.8333, 0.3722], ["H", 0.5, 0.3333, 0.3722], ["H", 0.6667, 0.6667, 0.3722], ["H", 0.8333, 0.0, 0.3722], ["H", 0.6667, 0.1667, 0.3722], ["H", 0.8333, 0.5, 0.3722], ["H", 0.0, 0.8333, 0.3722], ["H", 0.0, 0.3333, 0.3722], ["Si", 0.0021, 0.5031, 0.9998], ["Si", 0.1693, 0.8349, 0.001], ["Si", 0.0046, 0.0018, 0.9986], ["Si", 0.1694, 0.3378, 0.9987], ["Si", 0.3371, 0.6696, 0.0001], ["Si", 0.3357, 0.1683, 0.9999], ["Si", 0.5062, 0.5027, 0.9995], ["Si", 0.6668, 0.8304, 0.0018], ["Si", 0.5058, 0.0021, 0.9987], ["Si", 0.6665, 0.3322, 0.9989], ["Si", 0.8369, 0.6708, 0.0007], ["Si", 0.8353, 0.1687, 0.9991], ["C", 0.1693, 0.6673, 0.015], ["C", 0.3383, 0.0022, 0.0144], ["C", 0.169, 0.1703, 0.0141], ["C", 0.3382, 0.503, 0.0141], ["C", 0.5013, 0.8352, 0.015], ["C", 0.5023, 0.3348, 0.0145], ["C", 0.6697, 0.6665, 0.0161], ["C", 0.8357, 0.0009, 0.0136], ["C", 0.6685, 0.1681, 0.0146], ["C", 0.8343, 0.5005, 0.0137], ["C", 0.0027, 0.8356, 0.0155], ["C", 0.0018, 0.3358, 0.0143], ["Si", 0.167, 0.6664, 0.06], ["Si", 0.3346, 0.0006, 0.0597], ["Si", 0.1669, 0.1674, 0.0594], ["Si", 0.3342, 0.5004, 0.0596], ["Si", 0.4998, 0.8338, 0.06], ["Si", 0.5003, 0.3335, 0.0597], ["Si", 0.6671, 0.6664, 0.0605], ["Si", 0.8342, 0.0005, 0.0594], ["Si", 0.6666, 0.1669, 0.0596], ["Si", 0.8334, 0.4997, 0.0596], ["Si", 0.0003, 0.834, 0.0601], ["Si", 0.0003, 0.3337, 0.0595], ["C", 0.1667, 0.5, 0.0748], ["C", 0.3333, 0.8333, 0.0748], ["C", 0.1667, 1.0, 0.0748], ["C", 0.3333, 0.3333, 0.0748], ["C", 0.5, 0.6667, 0.0748], ["C", 0.5, 0.1667, 0.0748], ["C", 0.6667, 0.5, 0.0748], ["C", 0.8333, 0.8333, 0.0748], ["C", 0.6667, 1.0, 0.0748], ["C", 0.8333, 0.3333, 0.0748], ["C", 0.0, 0.6667, 0.0748], ["C", 0.0, 0.1667, 0.0748], ["Si", 0.1667, 0.5, 0.1199], ["Si", 0.3333, 0.8333, 0.1199], ["Si", 0.1667, 1.0, 0.1199], ["Si", 0.3333, 0.3333, 0.1199], ["Si", 0.5, 0.6667, 0.1199], ["Si", 0.5, 0.1667, 0.1199], ["Si", 0.6667, 0.5, 0.1199], ["Si", 0.8333, 0.8333, 0.1199], ["Si", 0.6667, 1.0, 0.1199], ["Si", 0.8333, 0.3333, 0.1199], ["Si", 0.0, 0.6667, 0.1199], ["Si", 0.0, 0.1667, 0.1199], ["C", 0.1667, 0.6667, 0.1349], ["C", 0.3333, 0.0, 0.1349], ["C", 0.1667, 0.1667, 0.1349], ["C", 0.3333, 0.5, 0.1349], ["C", 0.5, 0.8333, 0.1349], ["C", 0.5, 0.3333, 0.1349], ["C", 0.6667, 0.6667, 0.1349], ["C", 0.8333, 0.0, 0.1349], ["C", 0.6667, 0.1667, 0.1349], ["C", 0.8333, 0.5, 0.1349], ["C", 0.0, 0.8333, 0.1349], ["C", 0.0, 0.3333, 0.1349], ["Si", 0.1667, 0.6667, 0.1799], ["Si", 0.3333, 0.0, 0.1799], ["Si", 0.1667, 0.1667, 0.1799], ["Si", 0.3333, 0.5, 0.1799], ["Si", 0.5, 0.8333, 0.1799], ["Si", 0.5, 0.3333, 0.1799], ["Si", 0.6667, 0.6667, 0.1799], ["Si", 0.8333, 0.0, 0.1799], ["Si", 0.6667, 0.1667, 0.1799], ["Si", 0.8333, 0.5, 0.1799], ["Si", 0.0, 0.8333, 0.1799], ["Si", 0.0, 0.3333, 0.1799], ["C", 1.0, 0.5, 0.1947], ["C", 0.1667, 0.8333, 0.1947], ["C", 0.0, 0.0, 0.1947], ["C", 0.1667, 0.3333, 0.1947], ["C", 0.3333, 0.6667, 0.1947], ["C", 0.3333, 0.1667, 0.1947], ["C", 0.5, 0.5, 0.1947], ["C", 0.6667, 0.8333, 0.1947], ["C", 0.5, 1.0, 0.1947], ["C", 0.6667, 0.3333, 0.1947], ["C", 0.8333, 0.6667, 0.1947], ["C", 0.8333, 0.1667, 0.1947], ["Si", 1.0, 0.5, 0.2398], ["Si", 0.1667, 0.8333, 0.2398], ["Si", 0.0, 0.0, 0.2398], ["Si", 0.1667, 0.3333, 0.2398], ["Si", 0.3333, 0.6667, 0.2398], ["Si", 0.3333, 0.1667, 0.2398], ["Si", 0.5, 0.5, 0.2398], ["Si", 0.6667, 0.8333, 0.2398], ["Si", 0.5, 1.0, 0.2398], ["Si", 0.6667, 0.3333, 0.2398], ["Si", 0.8333, 0.6667, 0.2398], ["Si", 0.8333, 0.1667, 0.2398], ["C", 0.1667, 0.6667, 0.2549], ["C", 0.3333, 0.0, 0.2549], ["C", 0.1667, 0.1667, 0.2549], ["C", 0.3333, 0.5, 0.2549], ["C", 0.5, 0.8333, 0.2549], ["C", 0.5, 0.3333, 0.2549], ["C", 0.6667, 0.6667, 0.2549], ["C", 0.8333, 0.0, 0.2549], ["C", 0.6667, 0.1667, 0.2549], ["C", 0.8333, 0.5, 0.2549], ["C", 0.0, 0.8333, 0.2549], ["C", 0.0, 0.3333, 0.2549], ["H", 0.1667, 0.6667, 0.2803], ["H", 0.3333, 0.0, 0.2803], ["H", 0.1667, 0.1667, 0.2803], ["H", 0.3333, 0.5, 0.2803], ["H", 0.5, 0.8333, 0.2803], ["H", 0.5, 0.3333, 0.2803], ["H", 0.6667, 0.6667, 0.2803], ["H", 0.8333, 0.0, 0.2803], ["H", 0.6667, 0.1667, 0.2803], ["H", 0.8333, 0.5, 0.2803], ["H", 0.0, 0.8333, 0.2803], ["H", 0.0, 0.3333, 0.2803], ["O", 0.4029, 0.5039, 0.8194], ["O", 0.8669, 0.3686, 0.904], ["Zr", 0.9871, 0.793, 0.8578], ["O", 0.5267, 0.5076, 0.9601], ["Zr", 0.5186, 0.8326, 0.9287], ["O", 0.8106, 0.1639, 0.6929], ["O", 0.3331, 0.6684, 0.9595], ["O", 0.1701, 0.5368, 0.9024], ["O", 0.8732, 0.3776, 0.8278], ["O", 0.5107, 0.4327, 0.7498], ["O", 0.9354, 0.1615, 0.7569], ["O", 0.3975, 0.7475, 0.7932], ["Zr", 0.2677, 0.0093, 0.7301], ["O", 0.3284, 0.1733, 0.6923], ["O", 0.2884, 0.8528, 0.8438], ["Zr", 0.3282, 0.3486, 0.7212], ["O", 0.9852, 0.0261, 0.7991], ["Zr", 0.8281, 0.5017, 0.7999], ["O", 0.7646, 0.2973, 0.7707], ["Al", 0.2313, 0.7216, 0.8769], ["O", 0.8173, 0.8427, 0.7422], ["O", 0.6458, 0.7987, 0.9635], ["O", 0.1699, 0.8369, 0.9626], ["O", 0.0227, 0.0019, 0.9602], ["O", 0.6395, 0.987, 0.7486], ["O", 0.2996, 0.0116, 0.7831], ["O", 0.2941, 0.8257, 0.7414], ["O", 0.8031, 0.6597, 0.8301], ["O", 0.6802, 0.9716, 0.8134], ["Al", 0.588, 0.8337, 0.7813], ["O", 0.5017, 0.0111, 0.6927], ["O", 0.409, 0.7406, 0.8871], ["O", 0.6457, 0.0122, 0.8994], ["O", 0.5253, 0.998, 0.9591], ["O", 0.1555, 0.0003, 0.8527], ["Al", 0.6797, 0.6639, 0.9378], ["O", 0.9963, 0.0198, 0.691], ["O", 0.3314, 0.6668, 0.6892], ["O", 0.4283, 0.4495, 0.8987], ["Zr", 0.6628, 0.1965, 0.7276], ["Zr", 0.9079, 0.8235, 0.7834], ["O", 0.1839, 0.3457, 0.6904], ["Zr", 0.8369, 0.1852, 0.8007], ["Zr", 0.0773, 0.1399, 0.8432], ["O", 0.0159, 0.5187, 0.9596], ["Zr", 0.8503, 0.0206, 0.7202], ["O", 0.6769, 0.7288, 0.7896], ["O", 0.0193, 0.6251, 0.8753], ["O", 0.8953, 0.9272, 0.8609], ["O", 0.338, 0.1673, 0.9607], ["Zr", 0.2439, 0.8164, 0.7954], ["O", 0.2713, 0.8823, 0.9025], ["Al", 0.1141, 0.2065, 0.7757], ["O", 0.658, 0.3222, 0.9592], ["O", 0.6625, 0.8498, 0.6916], ["O", 0.6174, 0.4346, 0.8069], ["O", 0.2832, 0.1477, 0.9021], ["O", 0.1609, 0.3255, 0.8683], ["O", 0.6716, 0.3289, 0.6929], ["O", 0.1597, 0.8401, 0.6928], ["O", 0.884, 0.1605, 0.8519], ["O", 0.2471, 0.2229, 0.8081], ["Zr", 0.7018, 0.9073, 0.8635], ["O", 0.544, 0.2061, 0.9007], ["O", 0.6599, 0.7771, 0.9084], ["Zr", 0.1572, 0.9707, 0.9312], ["O", 0.1719, 0.3619, 0.9602], ["O", 0.7059, 0.5314, 0.9129], ["O", 0.5036, 0.5103, 0.6916], ["O", 0.8316, 0.6732, 0.9614], ["O", 0.8192, 0.6613, 0.6941], ["Zr", 0.2473, 0.5219, 0.7945], ["O", 0.0622, 0.3036, 0.8071], ["Zr", 0.9049, 0.5806, 0.9212], ["Zr", 0.4711, 0.3223, 0.9252], ["O", 0.068, 0.8548, 0.75], ["O", 0.4748, 0.1647, 0.8309], ["O", 0.8372, 0.6025, 0.7567], ["O", 0.0319, 0.7448, 0.8098], ["Zr", 0.367, 0.5414, 0.8677], ["O", 0.8282, 0.1752, 0.9605], ["O", 0.5181, 0.701, 0.7443], ["O", 0.2096, 0.1561, 0.7468], ["O", 0.0052, 0.5269, 0.6938], ["Zr", 0.4608, 0.8196, 0.7185], ["O", 0.2285, 0.3953, 0.7579], ["O", 0.9806, 0.7987, 0.9079], ["O", 0.5845, 0.6989, 0.8507], ["Al", 0.172, 0.5103, 0.9431], ["Zr", 0.0411, 0.6659, 0.7297], ["Zr", 0.7043, 0.1946, 0.927], ["O", 0.1006, 0.5954, 0.7715], ["Zr", 0.0082, 0.3938, 0.8657], ["O", 0.48, 0.1646, 0.7452], ["Zr", 0.4287, 0.2351, 0.7918], ["Zr", 0.6587, 0.6236, 0.7299], ["O", 0.1955, 0.5671, 0.8419], ["Zr", 0.3656, 0.0565, 0.8694], ["Al", 0.6077, 0.5951, 0.8201]]}, "structure_after_r2scan": {"lattice_angstrom": [[9.228, 5.328, 0.0], [-9.228, 5.328, 0.0], [0.0, 0.0, 41.994]], "sites_fractional": [["Si", 0.9982, 0.5033, 0.6544], ["Si", 0.1626, 0.8328, 0.6532], ["Si", 0.9985, 0.0024, 0.6522], ["Si", 0.1664, 0.3346, 0.6524], ["Si", 0.3286, 0.6641, 0.6504], ["Si", 0.3301, 0.1668, 0.6527], ["Si", 0.4985, 0.5025, 0.652], ["Si", 0.664, 0.8352, 0.6519], ["Si", 0.4977, 0.0021, 0.6526], ["Si", 0.6658, 0.3336, 0.6538], ["Si", 0.8279, 0.665, 0.6545], ["Si", 0.8282, 0.1672, 0.6532], ["C", 0.163, 0.6672, 0.6376], ["C", 0.3304, 0.0001, 0.6384], ["C", 0.1652, 0.1673, 0.6373], ["C", 0.332, 0.4998, 0.6366], ["C", 0.4973, 0.8349, 0.6375], ["C", 0.4989, 0.334, 0.6386], ["C", 0.6649, 0.6685, 0.6379], ["C", 0.8311, 0.0021, 0.6377], ["C", 0.6638, 0.1673, 0.6377], ["C", 0.8311, 0.5004, 0.6387], ["C", 0.996, 0.8326, 0.6388], ["C", 0.9973, 0.3346, 0.6395], ["Si", 0.1654, 0.6666, 0.5927], ["Si", 0.3326, 0.9998, 0.593], ["Si", 0.1665, 0.1667, 0.5926], ["Si", 0.3332, 0.4996, 0.5922], ["Si", 0.4997, 0.8339, 0.5925], ["Si", 0.4999, 0.3334, 0.5931], ["Si", 0.6666, 0.6669, 0.5928], ["Si", 0.833, 0.0005, 0.5927], ["Si", 0.6662, 0.1668, 0.5928], ["Si", 0.833, 0.5, 0.5934], ["Si", 0.999, 0.8327, 0.5933], ["Si", 0.9993, 0.3336, 0.5934], ["C", 0.1667, 0.5, 0.5778], ["C", 0.3333, 0.8333, 0.5778], ["C", 0.1667, 1.0, 0.5778], ["C", 0.3333, 0.3333, 0.5778], ["C", 0.5, 0.6667, 0.5778], ["C", 0.5, 0.1667, 0.5778], ["C", 0.6667, 0.5, 0.5778], ["C", 0.8333, 0.8333, 0.5778], ["C", 0.6667, 1.0, 0.5778], ["C", 0.8333, 0.3333, 0.5778], ["C", 0.0, 0.6667, 0.5778], ["C", 0.0, 0.1667, 0.5778], ["Si", 0.1667, 0.5, 0.5327], ["Si", 0.3333, 0.8333, 0.5327], ["Si", 0.1667, 1.0, 0.5327], ["Si", 0.3333, 0.3333, 0.5327], ["Si", 0.5, 0.6667, 0.5327], ["Si", 0.5, 0.1667, 0.5327], ["Si", 0.6667, 0.5, 0.5327], ["Si", 0.8333, 0.8333, 0.5327], ["Si", 0.6667, 1.0, 0.5327], ["Si", 0.8333, 0.3333, 0.5327], ["Si", 0.0, 0.6667, 0.5327], ["Si", 0.0, 0.1667, 0.5327], ["C", 0.1667, 0.6667, 0.5176], ["C", 0.3333, 0.0, 0.5176], ["C", 0.1667, 0.1667, 0.5176], ["C", 0.3333, 0.5, 0.5176], ["C", 0.5, 0.8333, 0.5176], ["C", 0.5, 0.3333, 0.5176], ["C", 0.6667, 0.6667, 0.5176], ["C", 0.8333, 0.0, 0.5176], ["C", 0.6667, 0.1667, 0.5176], ["C", 0.8333, 0.5, 0.5176], ["C", 0.0, 0.8333, 0.5176], ["C", 0.0, 0.3333, 0.5176], ["Si", 0.1667, 0.6667, 0.4727], ["Si", 0.3333, 0.0, 0.4727], ["Si", 0.1667, 0.1667, 0.4727], ["Si", 0.3333, 0.5, 0.4727], ["Si", 0.5, 0.8333, 0.4727], ["Si", 0.5, 0.3333, 0.4727], ["Si", 0.6667, 0.6667, 0.4727], ["Si", 0.8333, 0.0, 0.4727], ["Si", 0.6667, 0.1667, 0.4727], ["Si", 0.8333, 0.5, 0.4727], ["Si", 0.0, 0.8333, 0.4727], ["Si", 0.0, 0.3333, 0.4727], ["C", 1.0, 0.5, 0.4578], ["C", 0.1667, 0.8333, 0.4578], ["C", 0.0, 0.0, 0.4578], ["C", 0.1667, 0.3333, 0.4578], ["C", 0.3333, 0.6667, 0.4578], ["C", 0.3333, 0.1667, 0.4578], ["C", 0.5, 0.5, 0.4578], ["C", 0.6667, 0.8333, 0.4578], ["C", 0.5, 1.0, 0.4578], ["C", 0.6667, 0.3333, 0.4578], ["C", 0.8333, 0.6667, 0.4578], ["C", 0.8333, 0.1667, 0.4578], ["Si", 1.0, 0.5, 0.4127], ["Si", 0.1667, 0.8333, 0.4127], ["Si", 0.0, 0.0, 0.4127], ["Si", 0.1667, 0.3333, 0.4127], ["Si", 0.3333, 0.6667, 0.4127], ["Si", 0.3333, 0.1667, 0.4127], ["Si", 0.5, 0.5, 0.4127], ["Si", 0.6667, 0.8333, 0.4127], ["Si", 0.5, 1.0, 0.4127], ["Si", 0.6667, 0.3333, 0.4127], ["Si", 0.8333, 0.6667, 0.4127], ["Si", 0.8333, 0.1667, 0.4127], ["C", 0.1667, 0.6667, 0.3977], ["C", 0.3333, 0.0, 0.3977], ["C", 0.1667, 0.1667, 0.3977], ["C", 0.3333, 0.5, 0.3977], ["C", 0.5, 0.8333, 0.3977], ["C", 0.5, 0.3333, 0.3977], ["C", 0.6667, 0.6667, 0.3977], ["C", 0.8333, 0.0, 0.3977], ["C", 0.6667, 0.1667, 0.3977], ["C", 0.8333, 0.5, 0.3977], ["C", 0.0, 0.8333, 0.3977], ["C", 0.0, 0.3333, 0.3977], ["H", 0.1667, 0.6667, 0.3722], ["H", 0.3333, 0.0, 0.3722], ["H", 0.1667, 0.1667, 0.3722], ["H", 0.3333, 0.5, 0.3722], ["H", 0.5, 0.8333, 0.3722], ["H", 0.5, 0.3333, 0.3722], ["H", 0.6667, 0.6667, 0.3722], ["H", 0.8333, 0.0, 0.3722], ["H", 0.6667, 0.1667, 0.3722], ["H", 0.8333, 0.5, 0.3722], ["H", 0.0, 0.8333, 0.3722], ["H", 0.0, 0.3333, 0.3722], ["Si", 0.002, 0.5006, 0.9999], ["Si", 0.1687, 0.8322, 0.0012], ["Si", 0.004, 0.9989, 0.9987], ["Si", 0.1688, 0.3348, 0.9989], ["Si", 0.3363, 0.6664, 0.0002], ["Si", 0.3347, 0.1653, 1.0], ["Si", 0.5053, 0.4995, 0.9996], ["Si", 0.6666, 0.8278, 0.0015], ["Si", 0.5054, 0.9988, 0.9987], ["Si", 0.666, 0.329, 0.9989], ["Si", 0.8363, 0.6677, 0.0007], ["Si", 0.8354, 0.1664, 0.9992], ["C", 0.169, 0.6651, 0.0151], ["C", 0.3378, 0.9996, 0.0143], ["C", 0.1684, 0.1677, 0.0141], ["C", 0.3378, 0.5003, 0.0142], ["C", 0.5011, 0.8324, 0.0149], ["C", 0.5017, 0.332, 0.0144], ["C", 0.6693, 0.6642, 0.016], ["C", 0.8353, 0.9985, 0.0135], ["C", 0.6683, 0.1655, 0.0146], ["C", 0.834, 0.498, 0.0136], ["C", 0.0021, 0.8328, 0.0155], ["C", 0.0015, 0.3335, 0.0144], ["Si", 0.167, 0.6661, 0.06], ["Si", 0.3346, 0.0002, 0.0596], ["Si", 0.1667, 0.167, 0.0594], ["Si", 0.3343, 0.5, 0.0596], ["Si", 0.4997, 0.8332, 0.06], ["Si", 0.5002, 0.333, 0.0596], ["Si", 0.667, 0.6659, 0.0604], ["Si", 0.834, 0.9999, 0.0593], ["Si", 0.6665, 0.1664, 0.0596], ["Si", 0.8333, 0.4992, 0.0595], ["Si", 0.0001, 0.8334, 0.06], ["Si", 0.0001, 0.3333, 0.0596], ["C", 0.1667, 0.5, 0.0748], ["C", 0.3333, 0.8333, 0.0748], ["C", 0.1667, 1.0, 0.0748], ["C", 0.3333, 0.3333, 0.0748], ["C", 0.5, 0.6667, 0.0748], ["C", 0.5, 0.1667, 0.0748], ["C", 0.6667, 0.5, 0.0748], ["C", 0.8333, 0.8333, 0.0748], ["C", 0.6667, 1.0, 0.0748], ["C", 0.8333, 0.3333, 0.0748], ["C", 0.0, 0.6667, 0.0748], ["C", 0.0, 0.1667, 0.0748], ["Si", 0.1667, 0.5, 0.1199], ["Si", 0.3333, 0.8333, 0.1199], ["Si", 0.1667, 1.0, 0.1199], ["Si", 0.3333, 0.3333, 0.1199], ["Si", 0.5, 0.6667, 0.1199], ["Si", 0.5, 0.1667, 0.1199], ["Si", 0.6667, 0.5, 0.1199], ["Si", 0.8333, 0.8333, 0.1199], ["Si", 0.6667, 1.0, 0.1199], ["Si", 0.8333, 0.3333, 0.1199], ["Si", 0.0, 0.6667, 0.1199], ["Si", 0.0, 0.1667, 0.1199], ["C", 0.1667, 0.6667, 0.1349], ["C", 0.3333, 0.0, 0.1349], ["C", 0.1667, 0.1667, 0.1349], ["C", 0.3333, 0.5, 0.1349], ["C", 0.5, 0.8333, 0.1349], ["C", 0.5, 0.3333, 0.1349], ["C", 0.6667, 0.6667, 0.1349], ["C", 0.8333, 0.0, 0.1349], ["C", 0.6667, 0.1667, 0.1349], ["C", 0.8333, 0.5, 0.1349], ["C", 0.0, 0.8333, 0.1349], ["C", 0.0, 0.3333, 0.1349], ["Si", 0.1667, 0.6667, 0.1799], ["Si", 0.3333, 0.0, 0.1799], ["Si", 0.1667, 0.1667, 0.1799], ["Si", 0.3333, 0.5, 0.1799], ["Si", 0.5, 0.8333, 0.1799], ["Si", 0.5, 0.3333, 0.1799], ["Si", 0.6667, 0.6667, 0.1799], ["Si", 0.8333, 0.0, 0.1799], ["Si", 0.6667, 0.1667, 0.1799], ["Si", 0.8333, 0.5, 0.1799], ["Si", 0.0, 0.8333, 0.1799], ["Si", 0.0, 0.3333, 0.1799], ["C", 1.0, 0.5, 0.1947], ["C", 0.1667, 0.8333, 0.1947], ["C", 0.0, 0.0, 0.1947], ["C", 0.1667, 0.3333, 0.1947], ["C", 0.3333, 0.6667, 0.1947], ["C", 0.3333, 0.1667, 0.1947], ["C", 0.5, 0.5, 0.1947], ["C", 0.6667, 0.8333, 0.1947], ["C", 0.5, 1.0, 0.1947], ["C", 0.6667, 0.3333, 0.1947], ["C", 0.8333, 0.6667, 0.1947], ["C", 0.8333, 0.1667, 0.1947], ["Si", 1.0, 0.5, 0.2398], ["Si", 0.1667, 0.8333, 0.2398], ["Si", 0.0, 0.0, 0.2398], ["Si", 0.1667, 0.3333, 0.2398], ["Si", 0.3333, 0.6667, 0.2398], ["Si", 0.3333, 0.1667, 0.2398], ["Si", 0.5, 0.5, 0.2398], ["Si", 0.6667, 0.8333, 0.2398], ["Si", 0.5, 1.0, 0.2398], ["Si", 0.6667, 0.3333, 0.2398], ["Si", 0.8333, 0.6667, 0.2398], ["Si", 0.8333, 0.1667, 0.2398], ["C", 0.1667, 0.6667, 0.2549], ["C", 0.3333, 0.0, 0.2549], ["C", 0.1667, 0.1667, 0.2549], ["C", 0.3333, 0.5, 0.2549], ["C", 0.5, 0.8333, 0.2549], ["C", 0.5, 0.3333, 0.2549], ["C", 0.6667, 0.6667, 0.2549], ["C", 0.8333, 0.0, 0.2549], ["C", 0.6667, 0.1667, 0.2549], ["C", 0.8333, 0.5, 0.2549], ["C", 0.0, 0.8333, 0.2549], ["C", 0.0, 0.3333, 0.2549], ["H", 0.1667, 0.6667, 0.2803], ["H", 0.3333, 0.0, 0.2803], ["H", 0.1667, 0.1667, 0.2803], ["H", 0.3333, 0.5, 0.2803], ["H", 0.5, 0.8333, 0.2803], ["H", 0.5, 0.3333, 0.2803], ["H", 0.6667, 0.6667, 0.2803], ["H", 0.8333, 0.0, 0.2803], ["H", 0.6667, 0.1667, 0.2803], ["H", 0.8333, 0.5, 0.2803], ["H", 0.0, 0.8333, 0.2803], ["H", 0.0, 0.3333, 0.2803], ["O", 0.4007, 0.4903, 0.8195], ["O", 0.8654, 0.3595, 0.9041], ["Zr", 0.983, 0.7803, 0.8576], ["O", 0.525, 0.5023, 0.9601], ["Zr", 0.516, 0.8247, 0.9289], ["O", 0.8092, 0.1563, 0.693], ["O", 0.3316, 0.663, 0.9597], ["O", 0.1713, 0.5294, 0.9023], ["O", 0.8755, 0.3678, 0.8274], ["O", 0.5108, 0.4231, 0.7491], ["O", 0.9343, 0.1477, 0.7572], ["O", 0.3963, 0.7347, 0.7933], ["Zr", 0.267, 0.9991, 0.7299], ["O", 0.3257, 0.1651, 0.6923], ["O", 0.2881, 0.8417, 0.8441], ["Zr", 0.3266, 0.3385, 0.721], ["O", 0.9837, 0.011, 0.7993], ["Zr", 0.8254, 0.488, 0.7995], ["O", 0.7631, 0.2847, 0.7708], ["Al", 0.23, 0.7116, 0.8775], ["O", 0.8168, 0.8323, 0.7419], ["O", 0.6454, 0.7945, 0.9632], ["O", 0.1681, 0.8316, 0.9627], ["O", 0.0206, 0.9963, 0.9602], ["O", 0.6388, 0.9771, 0.748], ["O", 0.3021, 0.9985, 0.7829], ["O", 0.2904, 0.8123, 0.7411], ["O", 0.8014, 0.6488, 0.8288], ["O", 0.679, 0.9578, 0.8129], ["Al", 0.5858, 0.8206, 0.7809], ["O", 0.4988, 0.004, 0.6928], ["O", 0.4097, 0.7323, 0.8867], ["O", 0.6454, 0.003, 0.8999], ["O", 0.5253, 0.9928, 0.9591], ["O", 0.1519, 0.9866, 0.8536], ["Al", 0.6774, 0.656, 0.9379], ["O", 0.9941, 0.0126, 0.691], ["O", 0.3284, 0.6616, 0.689], ["O", 0.4254, 0.4395, 0.8987], ["Zr", 0.6618, 0.189, 0.7271], ["Zr", 0.9056, 0.8091, 0.7831], ["O", 0.1831, 0.3393, 0.6907], ["Zr", 0.8356, 0.1723, 0.8005], ["Zr", 0.0742, 0.1266, 0.8436], ["O", 0.0162, 0.5144, 0.9596], ["Zr", 0.8469, 0.0097, 0.72], ["O", 0.6728, 0.714, 0.7887], ["O", 0.0181, 0.6153, 0.8756], ["O", 0.8906, 0.9133, 0.8611], ["O", 0.3358, 0.1625, 0.9608], ["Zr", 0.2435, 0.8044, 0.7961], ["O", 0.2705, 0.8722, 0.903], ["Al", 0.1127, 0.1925, 0.776], ["O", 0.6571, 0.3165, 0.9592], ["O", 0.6604, 0.8432, 0.6914], ["O", 0.6147, 0.4209, 0.8069], ["O", 0.2808, 0.1386, 0.9021], ["O", 0.1571, 0.3136, 0.8683], ["O", 0.6693, 0.3222, 0.6929], ["O", 0.1603, 0.834, 0.6926], ["O", 0.8806, 0.1478, 0.8516], ["O", 0.2443, 0.2072, 0.8086], ["Zr", 0.6989, 0.8957, 0.8634], ["O", 0.541, 0.1963, 0.9013], ["O", 0.6545, 0.7653, 0.9083], ["Zr", 0.1524, 0.9622, 0.9314], ["O", 0.1713, 0.3574, 0.9605], ["O", 0.7041, 0.5234, 0.9128], ["O", 0.4993, 0.5043, 0.6916], ["O", 0.829, 0.6664, 0.9614], ["O", 0.8121, 0.6539, 0.6934], ["Zr", 0.2438, 0.5089, 0.7944], ["O", 0.061, 0.2887, 0.8071], ["Zr", 0.9018, 0.5713, 0.9215], ["Zr", 0.4683, 0.3137, 0.9254], ["O", 0.0681, 0.8438, 0.75], ["O", 0.4711, 0.1524, 0.8314], ["O", 0.8395, 0.5916, 0.7565], ["O", 0.0319, 0.7339, 0.8099], ["Zr", 0.3653, 0.5311, 0.8674], ["O", 0.8294, 0.1718, 0.9606], ["O", 0.5157, 0.6912, 0.7436], ["O", 0.2104, 0.1449, 0.7474], ["O", 0.0033, 0.5205, 0.6935], ["Zr", 0.4597, 0.8111, 0.7181], ["O", 0.227, 0.3814, 0.7582], ["O", 0.9787, 0.7886, 0.9081], ["O", 0.5837, 0.6867, 0.8504], ["Al", 0.1716, 0.5048, 0.9431], ["Zr", 0.0474, 0.6573, 0.7298], ["Zr", 0.7024, 0.1855, 0.9273], ["O", 0.1024, 0.5834, 0.772], ["Zr", 0.0053, 0.3819, 0.8657], ["O", 0.4788, 0.1542, 0.745], ["Zr", 0.4257, 0.2213, 0.7919], ["Zr", 0.6577, 0.6135, 0.7293], ["O", 0.1935, 0.5548, 0.8418], ["Zr", 0.364, 0.0457, 0.87], ["Al", 0.6049, 0.5821, 0.8196]]}, "definitions": "The barrier for holes is the channel's valence edge less the insulator's, and that for electrons is the insulator's conduction edge less the channel's. By our own rule, the glass's valence edge passes over one filled level for every 20 anions, which in oxides usually puts it 0.2 to 0.7 eV under the highest, and with nitrogen can put it further. Its conduction edge passes over up to as many empty levels that are spread over fewer than ten atoms.", "run_times": ["r²SCAN and HSE06 on the channel's crystal (8 atoms): 8 s on 16 vCPUs (Intel Xeon).", "melt, quench and vibrations of the glass with PET-MAD, 6 runs (116 atoms): 927 to 3,151 s each on 4 vCPUs (AMD EPYC, Intel Xeon).", "r²SCAN relaxation of the glass in the DFT code, 6 runs (116 atoms): 116 to 660 s each on 16 vCPUs (AMD EPYC, Intel Xeon).", "levels of the glass in the DFT code, once with HSE06 and twice with dielectric-dependent PBE0, 6 runs (116 atoms): 345 to 671 s each on 16 vCPUs (AMD EPYC, Intel Xeon).", "melt and quench of the insulator on the channel with PET-MAD, 10 runs (267 atoms): 910 to 1,683 s each on 16 vCPUs (AMD EPYC, Intel Xeon).", "r²SCAN relaxation of the stack in the DFT code, 10 runs (363 atoms): 158 to 674 s each on 16 vCPUs (AMD EPYC, Intel Xeon)."]}